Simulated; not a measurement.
{"formula": "C14H10CuO4", "space_group": "P2_1/c", "property": "magnetic ground state among collinear orders", "method": {"name": "r²SCAN+rVV10", "program": "dft", "known_error": "On insulators without a U in our tests, it told rightly whether a magnet has a net moment or is an antiferromagnet in 124 of 135, missed measured ordered moments by 0.4 μB on average, and gave an order to 9 of 22 that really have none. Its competing phases and elements may have used any of our builds. Put on one zero, their energies agreed within 0.13 meV per atom in nine of ten, but about one magnetic run in fifty ended in another state."}, "notes": ["The moments are spins alone, and a site's is that within a sphere whose radius is about 0.4 of its atom's shortest bond.", "A label such as O1 counts that element's sites, in the structure's order.", "r²SCAN binds monovalent Cu in oxides too weakly against divalent Cu and the metal, by about 0.1 eV for each Cu atom in our test against measurement. So it makes Cu₂O unstable against CuO and Cu, though the real one is stable.", "Without a U, the gap in r²SCAN+rVV10 of a compound with moments on an open d shell can be several times too narrow."], "caution": "Some of these results are doubtful; see the notes after them.", "values": {"magnetic_order": "ferromagnetic", "kind_of_order_is_decided_in_this_method": false, "net_moment_μB_per_formula_unit": 1.0, "magnetisation_T": 0.041, "site_moments_μB": {"Cu": 0.68, "O1": 0.06, "O2": 0.06}, "list_of_orders": [{"order": "spins opposed in all of the Cu–Cu pairs at 3.63 Å and none at 8.84 Å", "energy_meV_per_magnetic_atom": -0.2}, {"order": "spins opposed in all of the Cu–Cu pairs at 3.63 Å and half at 8.84 Å", "energy_meV_per_magnetic_atom": -0.2}, {"order": "spins opposed in all of the Cu–Cu pairs at 3.63 Å and all at 8.84 Å", "energy_meV_per_magnetic_atom": -0.2}, {"order": "parallel spins", "energy_meV_per_magnetic_atom": 0}]}, "structure": {"cell": {"a": 3.635, "b": 13.387, "c": 11.563, "beta": 91.68}, "sites": [["Cu", "2a", 0, 0, 0], ["H", "4e", 0.0052, 0.209, 0.6664], ["H", "4e", 0.2313, 0.1618, 0.8488], ["H", "4e", 0.2972, 0.5738, 0.0211], ["H", "4e", 0.4054, 0.0396, 0.6714], ["H", "4e", 0.4594, 0.7434, 0.0109], ["C", "4e", 0.1405, 0.1399, 0.1623], ["C", "4e", 0.1422, 0.2331, 0.2176], ["C", "4e", 0.2752, 0.2393, 0.8263], ["C", "4e", 0.3084, 0.0478, 0.2072], ["C", "4e", 0.4481, 0.6037, 0.0959], ["C", "4e", 0.4559, 0.2037, 0.411], ["C", "4e", 0.5101, 0.5358, 0.1851], ["O", "4e", 0.0215, 0.6316, 0.4381], ["O", "4e", 0.2814, 0.5282, 0.6384]], "relaxed_in": "r²SCAN+rVV10", "starting_structure": "a measured one from the Crystallography Open Database"}, "ground_state": {"method": "r²SCAN+rVV10", "program": "dft", "energy_above_hull_meV_per_atom": 277}, "notes_on_the_results": {"notes": ["By their coarse meshes of k-points, the list's energies can be several meV off.", "The lowest orders that were compared lie within 1 meV per magnetic atom of each other, so in this method the crystal would order only below about 10 K, if at all, unless other pairs of spins couple more strongly.", "Its volume ends 5% smaller than in the measured structure from which it began. The calculation leaves out thermal and zero-point expansion.", "The magnetic order is undecided, since the lowest states are too close to rank with confidence. One of them has opposed spins and no net moment, and the values are for another.", "No state is clearly lower than this one, of those found from seven collinear starts. The list's distances and energies, per Cu, are from rougher runs with fewer k-points, on the structure relaxed from parallel spins. With the full k-points, and relaxed only where that promised a gain, the best other state lies 0.2 meV per Cu lower. That is so slight that parallel spins are shown by convention. In the rougher runs, an opposed order at −0.2 meV per Cu has a gap in r²SCAN+rVV10 that is 0.05 eV wider than parallel spins'. The list leaves out further states, from 0.0 up."]}}